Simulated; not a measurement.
{"formula": "MnNpBr5", "space_group": "C2/c", "property": "magnetic ground state among collinear orders", "method": {"name": "r²SCAN+U (U = 1.7 eV on Mn and 1 eV on Np)", "program": "dft", "known_error": "On oxides and halides with a U in our tests, it told rightly whether a magnet has a net moment or is an antiferromagnet in 158 of 184, missed measured ordered moments by 0.3 μB on average, and gave an order to 10 of 11 that really have none."}, "notes": ["The moments are spins alone, and a site's is that within a sphere whose radius is about 0.4 of its atom's shortest bond.", "The values with spin–orbit coupling rest on a further run, with no atom moved and the spins started along c. All the others leave it out. A small change in an actinide's spin doesn't show that the coupling matters little.", "The moments on neptunium are the spins alone, without the orbital moment, which opposes the spin and is usually as large or larger. The real moments on neptunium, and their order, may be quite different, or they may vanish.", "In our tests on five chlorides and bromides, the gap in r²SCAN with a U was up to 1.5 eV too narrow.", "With spin–orbit coupling a gap in r²SCAN+U is usually too narrow, so it needn't be nearer the real one than the gap without."], "caution": "Some of these results are doubtful; see the notes after them.", "values": {"magnetic_order": "ferromagnetic", "kind_of_order_is_decided_in_this_method": true, "net_moment_μB_per_formula_unit": 9.0, "magnetisation_T": 0.39, "site_moments_μB": {"Mn": 4.45, "Np": 3.8}, "with_spin_orbit": {"sizes_of_spin_moments_μB": {"Mn": 4.45, "Np": 3.67}, "net_spin_moment_μB_per_formula_unit": 8.88}, "without_it_on_the_same_k_points": {"sizes_of_spin_moments_μB": {"Mn": 4.45, "Np": 3.8}, "net_spin_moment_μB_per_formula_unit": 9.0}, "list_of_orders": [{"order": "parallel spins", "energy_meV_per_magnetic_atom": 0}, {"order": "spins opposed in half of the Mn–Np pairs at 4.89 Å, none at 4.91 Å and none of the Np–Np pairs at 5.61 Å", "energy_meV_per_magnetic_atom": 0.1}, {"order": "spins opposed in all of the Mn–Np pairs at 4.89 Å, none at 4.91 Å and none of the Np–Np pairs at 5.61 Å", "energy_meV_per_magnetic_atom": 1.3}, {"order": "spins opposed in none of the Mn–Np pairs at 4.89 Å, half at 4.91 Å and all of the Np–Np pairs at 5.61 Å", "energy_meV_per_magnetic_atom": 2.3}, {"order": "Mn opposed to Np (spins opposed in all of the Mn–Np pairs at 4.89 Å, all at 4.91 Å and none of the Np–Np pairs at 5.61 Å)", "energy_meV_per_magnetic_atom": 4.1}]}, "structure": {"cell": {"a": 11.271, "b": 10.155, "c": 10.876, "beta": 119.18}, "sites": [["Mn", "4e", 0, 0.1465, 0.25], ["Np", "4c", 0.25, 0.25, 0], ["Br", "4e", 0, 0.6744, 0.25], ["Br", "8f", 0.1166, 0.3065, 0.1649], ["Br", "8f", 0.1662, 0.0249, 0.4683]], "relaxed_in": "r²SCAN+U (U = 1.7 eV on Mn and 1 eV on Np)", "starting_structure": "a calculated one from the Alexandria database"}, "ground_state": {"method": "r²SCAN+U", "program": "dft", "energy_above_hull_meV_per_atom": 96}, "notes_on_the_results": {"notes": ["By their coarse meshes of k-points, the list's energies can be several meV off.", "The pairs that Br bridges at over 140° are Np–Br–Np at 5.61 Å (149°).", "This is the lowest state found from 11 collinear starts. The list's distances and energies, per Mn or Np atom, are from rougher runs with fewer k-points, on the structure relaxed from parallel spins. With the full k-points, and relaxed only where that promised a gain, the best other state lies 0.7 meV per Mn or Np atom higher. The list leaves out further states, from +1.8 up.", "The electrons with a U may settle in several states, and this is the lowest that a search found in this cell."]}}